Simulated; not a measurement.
{"material": "amorphous C at 3.079 g/cm³", "nominal_atomic_percent": {"C": 100.0}, "how_its_cells_were_made": "Learned potentials (NEPs) cooled 6 melts of about 100 atoms (starting temperature 5400 to 6000 K) at 200 to 820 K/ps, at the stated density. Of several coolings of each, the amorphous one of lowest energy was annealed by the learned potential PET-MAD. The amorphous ones were 4 from NEP89. VASP, in r²SCAN+rVV10 without spin, then relaxed each glass's atoms at 0 K. Springs hindered gas molecules from forming while it was hot. The density is an input. So fast a quench leaves far more dangling bonds than a real film has, and the composition may really crystallise or unmix.", "cell": "Number 2 of 4. One cell's values scatter about the glass's.", "atoms_in_the_cell": {"C": 100}, "structure": {"method": "A learned potential's quench, last relaxed in r²SCAN+rVV10 by our DFT code.", "cubic_cell_side_angstrom": 8.652, "positions_angstrom": {"C": [[1.99, 5.89, 1.89], [0.17, 4.59, 7.65], [3.98, 3.18, 0.88], [7.25, 4.47, 2.01], [2.05, 0.77, 6.19], [2.16, 2.9, 7.74], [4.82, 6.91, 7.04], [3.91, 3.03, 2.4], [6.61, 0.57, 8.56], [8.46, 0.24, 2.1], [5.56, 5.66, 4.85], [3.25, 1.36, 5.61], [1.78, 7.61, 7.94], [8.58, 7.25, 3.84], [5.64, 6.82, 8.4], [1.17, 0.15, 5.12], [0.28, 1.63, 2.27], [6.94, 2.52, 3.48], [8.34, 4.02, 1.38], [4.03, 8.17, 6.75], [3.68, 5.84, 7.14], [7.9, 6.1, 0.62], [6.66, 4.09, 6.24], [7.15, 0.14, 2.74], [0.25, 7.63, 7.37], [4.75, 3.33, 4.7], [0.32, 3.79, 5.3], [6.38, 1.23, 2.87], [4.56, 5.23, 2.85], [1.75, 2.99, 1.51], [3.92, 4.65, 6.56], [6.13, 4.17, 0.09], [2.76, 3.66, 6.33], [0.56, 3.09, 7.59], [2.87, 1.34, 8.26], [7.41, 5.87, 1.98], [4.92, 4.28, 0.67], [2.16, 2.7, 3.96], [4.65, 5.48, 1.47], [7.34, 5.06, 7.2], [0.01, 2.65, 6.31], [7.16, 7.73, 3.77], [6.66, 5.52, 8.42], [4.35, 1.73, 0.31], [2.52, 3.63, 0.4], [2.11, 4.99, 3.08], [5.17, 1.15, 3.68], [7.65, 4.71, 5.23], [1.93, 5.2, 0.5], [3.92, 1.51, 2.8], [6.84, 5.11, 4.09], [6.71, 2.82, 8.22], [3.25, 2.76, 5.14], [4.9, 3.85, 3.21], [1.55, 8.11, 0.68], [4.41, 7.88, 1.88], [2.05, 5.34, 4.43], [0.6, 1.19, 6.1], [5.79, 1.68, 8.58], [0.78, 7.31, 5.1], [5.17, 4.41, 5.7], [0.3, 5.0, 0.41], [1.87, 0.12, 3.79], [0.69, 2.96, 4.18], [2.09, 6.73, 4.65], [2.42, 0.69, 0.96], [8.31, 0.34, 6.92], [0.23, 2.74, 1.26], [7.0, 0.41, 5.94], [4.19, 0.3, 5.63], [3.94, 0.64, 1.51], [8.31, 2.38, 8.58], [6.09, 6.69, 5.8], [2.71, 0.03, 7.33], [2.82, 7.65, 4.0], [1.6, 4.56, 5.7], [6.49, 3.91, 3.11], [1.79, 1.57, 1.97], [4.8, 6.82, 1.04], [0.79, 7.98, 2.86], [4.23, 7.54, 3.5], [5.01, 8.55, 4.47], [7.56, 6.01, 6.11], [5.76, 2.18, 4.63], [2.43, 3.59, 2.77], [1.13, 5.48, 6.81], [8.03, 7.42, 0.01], [2.24, 6.08, 7.79], [0.06, 8.56, 0.67], [6.62, 7.87, 8.54], [0.23, 6.64, 6.3], [6.35, 8.0, 5.03], [8.08, 0.93, 8.36], [8.44, 2.31, 3.49], [6.49, 1.65, 5.81], [1.53, 7.18, 1.84], [2.46, 1.39, 3.27], [7.44, 6.3, 3.32], [7.06, 2.73, 6.61], [4.67, 6.17, 3.79]]}}, "density": {"method": "It's an input.", "g_per_cm3": 3.08}, "pressure": {"method": "The static pressure at that density, in r²SCAN+rVV10 by our DFT code.", "known_error": "It was within 1.5 GPa of VASP's in 19 films. It depends on the quench, and isn't a prediction of a deposited film's stress.", "gpa": 5.8}, "thermal_conductivity": {"method": "Calculated by the harmonic theory of Allen and Feldman, in r²SCAN+rVV10 without spin, by our plane-wave PAW DFT code. That relaxed the cell's atoms again at its volume, to 0.003 eV/Å, and found its force constants by perturbation theory, at 500 eV and the k-point (¼, ¼, ¼). They were interpolated to 4×4×4 wavevectors. The long-ranged forces of the Born charges are left out in this cell, where the filled and empty levels at that k-point, which may be a defect's, lie within 0.5 eV, and the levels there are smeared by 0.05 eV. A mode's diffusivity sums its couplings to the others by the heat flux, and we gave that sum's delta function a Gaussian's standard deviation of 3 meV, which is four spacings of the lower half of the modes. The modes have Bose–Einstein statistics, and the structure is frozen at every temperature. Anharmonicity, the long free paths of sound waves, any electrons' heat and a film's interfaces are left out.", "known_error": "It failed its check, and can read far too low. For 17 films of silicon nitride, silicon and carbon at room temperature, it gave a median 0.7 of the measured value, and 0.4 to 1.0 for eight in ten. It told them apart no better than one constant does. Hydrogenated silicon came out at a third of the measured value, and a bulk diamond-like carbon at under a tenth. Three carbon films read 0.8 to 1.5 at room temperature, and 0.4 to 0.9 at 100 K.", "cautions": ["Some of these results are doubtful; see the notes after them."], "at_300_k_w_per_m_k": 2.35, "along_x_y_and_z_at_300_k_w_per_m_k": [2.0, 2.95, 2.11], "by_temperature_w_per_m_k": {"100 K": 0.495, "150 K": 0.981, "200 K": 1.48, "250 K": 1.95, "300 K": 2.35, "400 K": 2.97, "500 K": 3.39, "600 K": 3.66}, "notes_on_the_results": {"cautions": ["In this cell, halving or doubling the Gaussian changes the value at 300 K by 21%.", "In this cell, halving or doubling the Gaussian changes the value at 100 K by 57%."]}}, "notes_on_the_results": {"remarks": ["2 of the 6 melts ended with crystallites or stacked layers, and are left out."]}, "run_times": ["r²SCAN+rVV10 relaxation, perturbation theory and Allen–Feldman sums in our DFT code (100 atoms): 232 s on 16 vCPUs (AMD EPYC)."]}